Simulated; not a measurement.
{"formula": "NaLiBrCl", "space_group": "P6_3mc", "property": "spin–orbit splittings at the band edges", "method": {"name": "r²SCAN with spin–orbit coupling", "program": "dft", "known_error": "In our tests on 11 semiconductors with no atom heavier than tellurium, r²SCAN's split-off energies were typically 5% under the measured ones (in Carrier and Wei, arXiv:cond-mat/0403409), while its gaps are usually too narrow, and its spin splittings have had only one test against measurement (Sakano et al., arXiv:1205.3005)."}, "notes": ["The bands, and so the gap, were made self-consistent with spin–orbit coupling, with no atom moved.", "The remaining notes are on the crystal's structure and ground state.", "The gap of a halide in r²SCAN+rVV10 is typically 25 to 35% too narrow, by our tests."], "values": {"r²SCAN_gap_without_the_coupling_eV": 5.71, "r²SCAN_gap_with_the_coupling_eV": 5.61, "valence_top_at": "Γ", "conduction_bottom_at": "Γ", "valence_spin_splitting_meV": 0, "valence_spin_splitting_coefficient_α_eV_Å": "under 0.05", "conduction_spin_splitting_meV": 0, "conduction_spin_splitting_coefficient_α_eV_Å": "under 0.05"}, "structure": {"cell": {"a": 4.078, "c": 13.194}, "sites": [["Na", "2b", "1/3", "2/3", 0], ["Li", "2a", 0, 0, 0.2354], ["Br", "2b", "1/3", "2/3", 0.6538], ["Cl", "2a", 0, 0, 0.406]], "relaxed_in": "r²SCAN+rVV10", "starting_structure": "a calculated one from the Alexandria database"}, "ground_state": {"method": "r²SCAN+rVV10", "program": "dft", "energy_above_hull_meV_per_atom": 56, "magnetic_order": "none"}, "notes_on_the_results": {"notes": ["Without the coupling, neither edge is a threefold level that lies clear of the other bands, so no split-off energy is given.", "Spins at the valence edge: the band's two branches lie within 1 meV of each other. Near Γ they have no splitting that is linear in k, or one with a coefficient under 0.05 eV Å.", "Spins at the conduction edge: the band's two branches lie within 1 meV of each other. Near Γ they have no splitting that is linear in k, or one with a coefficient under 0.05 eV Å."]}, "run_times": {"this_property": ["r²SCAN single point, 2 runs (8 atoms): 10 s (243 k-points) and 11 s (72 k-points) on 4 vCPUs (Intel Xeon).", "r²SCAN single point with band energies, 2 runs (8 atoms, 72 k-points): 5 s (bands at 3 k-points) and 15 s (bands at 48 k-points) on 4 vCPUs (Intel Xeon).", "r²SCAN+SOC single point with band energies (8 atoms, 72 k-points, with a search for the band edges over many further k-points): 17 s on 16 vCPUs (Intel Xeon).", "Together these used 7.3 vCPU-minutes."]}}